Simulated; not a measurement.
{"formula": "CoI2", "space_group": "P-3m1", "property": "relaxed structure and ground state", "method": {"name": "r²SCANh", "program": "dft", "in_general": "The crystal is relaxed with density functional theory in a plane-wave PAW code, using r²SCANh, a hybrid of r²SCAN with a tenth of exact exchange, with spin. DFT starts from a learned potential's guess (PET-MAD or PET-OMat) where that lies near the starting structure, and from the starting structure too where the guess goes far. A few collinear magnetic orders are tried wherever a moment survives, and the relaxation keeps the starting symmetry unless such an order lowers it. All this is at 0 K, for perfectly ordered crystals, without zero-point energy, spin–orbit coupling, a Hubbard U or long-range dispersion forces. Here r²SCAN relaxes each crystal first and searches its magnetic orders. r²SCANh then relaxes it again on a coarser k-mesh, and its energy is corrected to the usual mesh by the change that r²SCAN shows between the two. That leaves an error of about 2 meV per atom in an insulator, and up to 20 in a metal. Where both functionals give a crystal no moments and a gap of over 0.15 eV, and r²SCAN shows that the coarser mesh displaces its structure, that is corrected in the same way.", "caveats": ["The hcp Co that was compared keeps the crystal's symmetry. In our tests in HSE06, a state of its d orbitals with lower symmetry lay up to 0.11 eV per atom below that, though still above fcc Co.", "Spin–orbit coupling, which is left out, may narrow this gap. In our tests on 207 iodides, pooled over methods from PBE and r²SCAN to hybrids and G₀W₀, it took 0.2 eV off the gap in the median, and up to 0.5."]}, "notes": ["The hcp Co that was compared keeps the crystal's symmetry. In our tests in HSE06, a state of its d orbitals with lower symmetry lay up to 0.11 eV per atom below that, though still above fcc Co."], "structure": {"cell": {"a": 4.06, "c": 6.936}, "sites": [["Co", "1a", 0, 0, 0], ["I", "2d", "1/3", "2/3", 0.2232]], "relaxed_in": "r²SCANh", "starting_structure": "a calculated one from the Materials Project", "before_relaxation": {"space_group": "P-3m1", "cell": {"a": 3.892, "c": 6.634}, "sites": [["Co", "1a", 0, 0, 0], ["I", "2d", "1/3", "2/3", 0.2228]]}}, "values": {"volume_Å3_per_atom": 33.01, "density_g_per_cm3": 5.24, "formation_energy_eV_per_atom": -0.471, "band_gap_eV": 2.3, "least_direct_gap_eV": 2.34, "magnetic_order": "antiferromagnetic", "net_spin_moment_μB_per_formula_unit": 0.0, "largest_atomic_spin_moment_μB": 2.6}, "measured": ["Measured at an unlisted temperature: a = 3.960 Å and c = 6.650 Å (Wyckoff, Crystal Structures, volume 1, 1963; COD 9009100). The relaxed volume is 9.6% larger. Only the cell is compared, since that entry's coordinates are uncertain."], "notes_on_the_results": {"notes": ["Relaxed CoI₂: space group P-3m1, 3 atoms in the primitive cell, 33.01 Å³ per atom, 5.24 g/cm³", "Neighbours: Co has 6 I at 2.81 Å [CoI₆ octahedron]. I has 3 Co at 2.81 Å.", "The strongest bonds, judged by their lengths, form layers, and the shortest contact between those is I–I at 4.50 Å.", "Formation energy: −0.471 eV per atom, from ferromagnetic fcc Co (space group Fm-3m; r²SCANh puts this form 136 meV per atom lower than hcp Co) and solid I₂ (space group Cmce).", "Magnetism: antiferromagnetic, with no net moment. Spins are opposed in 1/3 of the Co–Co pairs at 4.06 Å. The spins form (012) layers 2.5 Å apart, two up and two down. The moments within atomic spheres, whose radii are about 0.4 of each atom's shortest bond and so grow with it, are Co ±2.60; I ±0.12 and ±0.04 μB. r²SCAN searched the magnetic orders from 23 collinear starts, and its best with opposed spins was then relaxed in r²SCANh, as were parallel spins. In r²SCANh it lies 7.7 meV per Co below them. The hybrid's coarser k-mesh shifts r²SCAN's own difference between the two by 7 meV per Co, and may shift the hybrid's by much of that. So that difference isn't given as the energy between orders.", "This order strains the crystal by up to 0.3%, which is averaged out in the structure above.", "r²SCAN had relaxed the crystal to 32.63 Å³ per atom.", "Band gap (r²SCANh): 2.30 eV, indirect. The least direct gap is 2.34 eV. That is in the zone of the magnetic cell, which is 4 times as large as the crystal's primitive cell and folds its bands. Spin–orbit coupling, which is left out, may narrow this gap. In our tests on 207 iodides, pooled over methods from PBE and r²SCAN to hybrids and G₀W₀, it took 0.2 eV off the gap in the median, and up to 0.5. On this structure r²SCAN's gap is 1.06 eV, and its least direct gap is 1.11 eV."]}, "run_times": {"this_calculation": ["r²SCAN single point, 28 runs: from 3 s (3 atoms, 243 k-points, light settings) to 48 s (6 atoms, 144 k-points, spin-polarised, light settings) on 4 vCPUs, summing to 7.8 min.", "r²SCAN single point, 8 runs (12 atoms, spin-polarised): from 14 s (72 k-points, light settings) to 39 s (108 k-points) on 16 vCPUs, summing to 3.8 min.", "r²SCAN relaxation, 5 runs (spin-polarised): from 31 s (3 atoms, 450 k-points, 5 steps) to 2.4 min (6 atoms, 144 k-points, 10 steps) on 4 vCPUs, summing to 5.9 min.", "r²SCAN relaxation, 6 runs (spin-polarised): from 25 s (6 atoms, 288 k-points, 2 steps) to 8.8 min (12 atoms, 50 k-points, 12 steps) on 16 vCPUs, summing to 17 min.", "r²SCAN relaxation, with its SCF unconverged (12 atoms, 50 k-points, spin-polarised): 60 s on 16 vCPUs (AMD EPYC).", "r²SCANh single point, 4 runs (spin-polarised): from 12 s (3 atoms, 4×4×4 k-mesh) to 7.2 min (12 atoms, 16 k-points) on 16 vCPUs, summing to 11 min.", "PBEsol+U single point, 4 runs (spin-polarised): from 2 s (3 atoms, 36 k-points) to 15 s (12 atoms, 8 k-points) on 4 vCPUs (AMD EPYC), summing to 28 s.", "PBEsol+U search for the lowest filling of the orbitals, 2 runs (spin-polarised, light settings): 4 s (3 atoms, 36 k-points) and 31 s (12 atoms, 8 k-points) on 4 vCPUs (AMD EPYC).", "r²SCANh relaxation, 2 runs (spin-polarised, 5 steps): 48 s (3 atoms, 4×4×4 k-mesh) and 15 min (12 atoms, 16 k-points) on 16 vCPUs (AMD EPYC).", "r²SCAN single point with band energies, 2 runs (12 atoms, 108 k-points, spin-polarised): 46 s (bands at 31 k-points) and 63 s (bands at 78 k-points) on 16 vCPUs (AMD EPYC).", "r²SCANh single point with band energies (12 atoms, 30 k-points, bands at 5 k-points, spin-polarised): 7.1 min on 16 vCPUs (AMD EPYC).", "Together these used 16 vCPU-hours."]}}